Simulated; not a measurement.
{"formula": "KFe(SO4)2", "space_group": "C2/m", "property": "orbital make-up of the electronic states", "method": {"name": "r²SCAN+U (U = 2.5 eV on Fe), with Löwdin's projections of the states", "program": "our DFT code", "known_error": "In our tests on eleven compounds of Cr to Ni, VASP's U, which acts on other orbitals than our DFT code's, gave the d states 1 to 9 points more of the valence edge, in one made the lowest empty state another band's, and moved the d states' centre up by up to 0.4 eV and the anion's p down by up to 0.6 in the five where those were compared, while another choice of orbitals often changes a share by 10 to 60% of itself."}, "notes": ["Our DFT code projects the states on free atoms' orbitals, made orthogonal by Löwdin's method, and our own script averages over energy, so counts and shares are approximate.", "A shell's centre is the mean energy of the middle 80% of its filled states, over all its element's atoms, and its marks are the means around their 10% and 90% points. Its count includes its share of the bonds, so a formally empty shell has one too.", "What a shell has below the lowest energy that is counted, as in the 2s bands of N, O and F, is left out, so its count can be short.", "Energies are from the valence-band top, and states are counted down to −12 eV, or −17 for K 3p. A shell may have gaps between its marks, so its centre is a mean and needn't be a level. Weight in a distant band can pull a mark far out, and the centre too.", "The U lowers the filled states of the shell that it acts on and raises the empty ones, so these figures depend on its size.", "The shares of the highest filled and the lowest empty state are means over any states that are degenerate with them. Those within 0.3 eV can differ, since a flatter band nearby can outweigh that state.", "The rest of the states lies in shells that aren't named, such as most elements' outer s, or in no orbital, as between the atoms. Most metals' empty p shells aren't projected on, so their neighbours' counts and shares take in part of that weight.", "The remaining notes are on the crystal's structure and ground state.", "In our tests on oxides, the gap in r²SCAN with a U missed measured ones by 0.5 eV on average, and was about as often too wide as too narrow.", "r²SCAN+U can choose the wrong magnetic order, or give one to a crystal that really has none."], "values": {"filled_shells": {"K 3p": {"electrons_per_atom": 6.0, "centre_eV": -10.66, "lower_mark_eV": -10.7, "upper_mark_eV": -10.5}, "Fe 3d": {"electrons_per_atom": 5.6, "centre_eV": -5.9, "lower_mark_eV": -8.2, "upper_mark_eV": -2.1}, "S 3p": {"electrons_per_atom": 1.2, "centre_eV": -6.11, "lower_mark_eV": -7.7, "upper_mark_eV": -3.2}, "O 2p": {"electrons_per_atom": 4.9, "centre_eV": -2.91, "lower_mark_eV": -7.4, "upper_mark_eV": -0.4}}, "shares_within_0.3_eV_of_the_valence_band_top_percent": {"O 2p": 96, "Fe 3d": 3, "the rest": 1}, "shares_within_0.3_eV_of_the_conduction_band_bottom_percent": {"Fe 3d": 90, "O 2p": 9, "S 3p": 1, "the rest": 1}, "shares_of_the_highest_filled_state_percent": {"O 2p": 96, "Fe 3d": 3, "the rest": 1}, "shares_of_the_lowest_empty_state_percent": {"Fe 3d": 92, "O 2p": 6, "S 3p": 1, "the rest": 1}}, "structure": {"cell": {"a": 8.153, "b": 5.19, "c": 7.867, "beta": 95.31}, "sites": [["K", "2a", 0, 0, 0], ["Fe", "2c", 0, 0, 0.5], ["S", "4i", 0.372, 0, 0.7025], ["O", "4i", 0.2398, 0, 0.5605], ["O", "4i", 0.3128, 0, 0.8702], ["O", "8j", 0.0232, 0.2676, 0.317]], "relaxed_in": "r²SCAN+U (U = 2.5 eV on Fe)", "starting_structure": "a measured one from the Crystallography Open Database"}, "ground_state": {"method": "r²SCAN+U", "program": "our DFT code", "energy_above_hull_meV_per_atom": 0, "magnetic_order": "antiferromagnetic"}, "notes_on_the_results": {"notes": ["The highest energy at which K 3p holds most of the states is −10.60 eV, and the next band begins 0.35 eV above that."]}, "run_times": {"this_property": ["Our DFT code, r²SCAN+U single point with density of states (24 atoms, 72 k-points, 588-point k-mesh for the density of states, spin-polarised): 2.5 min on 16 vCPUs (AMD EPYC)."]}}